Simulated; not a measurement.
{"formula": "Sr2PdSn6", "space_group": "P-3m1", "property": "Mössbauer parameters", "of": {"nucleus": "119Sn"}, "method": {"name": "r²SCAN", "program": "dft", "known_error": "In our tests its isomer shifts missed 27 measured ones by 0.12 mm/s on average, and its splittings were typically a quarter off, and too large for tin(II)."}, "notes": ["The parameters are for atoms at rest. Velocities are for the γ ray of 23.87 keV. The splitting has the sign of eQVzz, for the excited level's tabulated quadrupole moment Q of −132 mb (Stone, IAEA, INDC(NDS)-0833, 2021).", "The isomer shift is against CaSnO₃ or SnO₂, from the density at the nucleus by a straight line that is fitted to the measured shifts of 27 sites. How well it ranks similar crystals hasn't been tested.", "Spin–orbit coupling is left out, which can move the gradients at and beside Sn. In our tests it moved some heavy elements' by next to nothing, and Bi's in Bi₂Se₃ by over half.", "Where the asymmetry is near 1, the signs and Vzz's axis say little.", "The remaining notes are on the crystal's structure and ground state.", "r²SCAN puts grey tin, the reference for Sn, about 0.1 eV per atom too far below white tin, the metal (against the real difference in Mehl et al., arXiv:2010.07168). So a metal's formation energy can be about 0.1 eV too high for each Sn atom, as our fit to measured intermetallics also finds, with a wide scatter. That changes its energy above the hull only where elemental Sn is a competing phase."], "values": {"sites": {"Sn": {"isomer_shift_mm_per_s": 2.33, "quadrupole_splitting_mm_per_s": 0.84, "Vzz_1e21_V_per_m2": -9.18, "asymmetry": 0.83, "Vzz_axis": "at 35° to its shortest bond (to Pd)"}}}, "structure": {"cell": {"a": 6.777, "c": 6.105}, "sites": [["Sr", "2d", "1/3", "2/3", 0.1634], ["Pd", "1a", 0, 0, 0], ["Sn", "6i", 0.1717, 0.8283, 0.6873]], "relaxed_in": "r²SCAN", "starting_structure": "a calculated one from the Alexandria database"}, "ground_state": {"method": "r²SCAN", "program": "dft", "energy_above_hull_meV_per_atom": 46, "magnetic_order": "none"}, "notes_on_the_results": {"notes": ["By Löwdin's projections, Sn's valence shell holds 1.46 s and 2.59 p electrons, of which the p orbital along the axis of Vzz holds 0.94 electrons, and the two across it 0.82 each on average. These counts move charge from anions to cations, so they compare only between sites with like neighbours, and to about 0.03 electron. In our tests an imbalance of under 0.2 electron followed the gradient poorly. In a few test crystals an s electron was worth about +3.6 mm/s of shift, and a p electron −0.4."]}, "run_times": {"this_property": ["r²SCAN single point with electric field gradients, 2 runs (9 atoms): 8 s (900 k-points) and 20 s (2,058 k-points) on 16 vCPUs (AMD EPYC).", "r²SCAN single point (9 atoms, 486 k-points): 43 s on 4 vCPUs (AMD EPYC).", "Together these used 10 vCPU-minutes."]}}